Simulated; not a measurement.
{"material": "ZrO2 with N on 3.12% of the anion sites and compensating vacancies on 1.56% of the O sites, as a (001) film at +2% biaxial strain", "series": ["Fluorite oxides with 2 N on anion sites and 1 anion vacancy, in a cell of 32 formula units, as a (001) film at +2% strain: the host changes", "ZrO2 with 2 N on anion sites and 1 anion vacancy, in a cell of 32 formula units, as a (001) film: the strain changes"], "method": "Plane-wave PAW DFT in our DFT code, with static nuclei, in a neutral periodic cell of 32 formula units, Zr32O61N2. Structures were searched with the learned potential PET-MAD, which also proposed the steps, and relaxed on r²SCAN+rVV10's forces at the k-point (¼, ¼, ¼). Values in r²SCAN, PBEsol and LDA are each relaxed again in that functional, on its own lattice, and HSE06's are single points on the r²SCAN+rVV10 structures. Energies, gaps and charges are taken on four k-points that include Γ, after a search for lower electronic states, which also tries spin in the main method, and in the others if the gap is narrow. A gap is between the last filled and the first empty level there, a defect's included. The smooth cutoff is centred at 570 eV, or 510 eV in HSE06. The film is a bulk cell with no surfaces, whose plane is held at this strain from the same composition's stress-free polar phase (positive is tensile). It can stretch and shear out of that plane. The polar phase's long axis is a, its polar and spacer layers alternate along b, and its polar axis is c. Space groups are those of the pure oxides. Each phase was tested for a plateau by relaxing its atoms further, towards 0.001 eV/Å, and then its cell if they moved, and any fall of over 0.5 meV per formula unit was kept. Coordinations are Hoppe's effective ones, with their weighted bond lengths. PET-MAD tried each compensating vacancy or guest anion on each site in turn, separately in each stress-free phase. The search for the tetragonal phase leans against forms in which Hf and Zr lose their eighth bond, and of two searches for a sevenfold phase, one that keeps it whole is preferred to one that half collapses. Each rival phase is clamped to the same plane, in the lowest of the orientations that fit it best. The polar phase has the film's named orientation, and is listed again in its own lowest one, which is the fair match for its rivals. Lattices are in the first one's axes. The orientations that are tried follow the pure phase's shape and symmetry, so with dopants or vacancies an untried one can lie lower. The other methods keep the main one's orientations, which needn't be their lowest, as the functionals differ in how far they favour a denser one. A phase that wasn't found may last in an orientation that fits less well. Two cells' levels are lined up by the mean electrostatic potential at their O atoms. There is no vibrational, surface or interface energy.", "known_errors": ["The checks against measurements give mean differences, for r²SCAN+rVV10 unless another method is named. Our marks were set beforehand. A value's is in brackets, and changes between compositions or stresses have to be within 50% of their size, with 80% going the right way.", "The polar phase's lattice constants, against measured ones of HfO2 with Ce, Y or Zr and of ZrO2: 0.6% off on 16 values (mark 1%). This met our marks.", "The HSE06 gap, against a film of Hf0.5Zr0.5O2: 6% too high on 1 value (mark 10%). This met our marks.", "The tetragonal phase's energy over the monoclinic's at 0 K, against the heats of that change in hot HfO2 and ZrO2: 28% too high on 2 values (mark 30%); the change is 98% off. This missed our marks.", "Whether the dopants with which one lab found a high remanent polarisation (Y, La, Sr, Ba, Nd, Sm and Er) favour polar over monoclinic HfO2, at 6.25%, more than those with a low one (Al, Ga, In, Mg, Co and Ni): 42 of 42 pairs go the right way. This met our marks. The order within either group wasn't tested.", "Which way HfO2's phases move with more Y, Sr, Ba, Mg or Ce, against experiment: 5 of 6 go the right way. This met our marks. The wrong one is Mg's.", "Other dopants weren't checked, nor the effects of vacancies or strain.", "VASP's r²SCAN+rVV10 differs by 6% on 23 energies (of 36 meV per formula unit on average).", "In undoped crystals, on 33 energies (of 47 meV per formula unit on average), the differences from the RPA are 6% for r²SCAN+rVV10, 33% for r²SCAN, 13% for PBEsol, 35% for LDA and 50% for HSE06.", "A doped cell's stress-free phases are searched twice, the second time harder. So a lower form may remain.", "Another quasi-random arrangement of the dopants changed 84 energies between phases by 24% on average, and 28 meV per formula unit at most."], "doubts": ["Some of these results are doubtful; see the notes after them."], "energy_over_the_polar_phase_meV_per_formula_unit": {"monoclinic (P2₁/c)": {"r²SCAN+rVV10": -72.5, "r²SCAN": -88.1, "PBEsol": -88.5, "LDA": -77.5, "HSE06": -106.8, "methods_agree_on_the_sign": "yes"}, "antipolar orthorhombic (Pbca)": {"r²SCAN+rVV10": -21.4, "r²SCAN": -15.7, "PBEsol": -19.1, "LDA": -22.4, "HSE06": -13.1, "methods_agree_on_the_sign": "yes"}, "tetragonal (P4₂/nmc)": {"r²SCAN+rVV10": -11.5, "r²SCAN": -26.9, "PBEsol": -27.9, "LDA": -12.8, "HSE06": -42.9, "methods_agree_on_the_sign": "yes"}, "best-oriented polar": {"r²SCAN+rVV10": -15.1, "r²SCAN": -14.9, "PBEsol": -14.0, "LDA": -13.8, "HSE06": -16.0, "methods_agree_on_the_sign": "yes"}}, "lowest_of_these": {"r²SCAN+rVV10": "monoclinic", "r²SCAN": "monoclinic", "PBEsol": "monoclinic", "LDA": "monoclinic", "HSE06": "monoclinic"}, "changes": {"from": "ZrO2 with N on 3.12% of the anion sites and compensating vacancies on 1.56% of the O sites, as a (001) film at 0% biaxial strain", "the monoclinic (P2₁/c) phase's energy over that of the polar phase in the film's named orientation, in meV per formula unit": {"r²SCAN+rVV10": -37.4, "r²SCAN": -39.4, "PBEsol": -37.6, "LDA": -38.4, "HSE06": -47.0, "methods_agree_on_the_sign": "yes"}, "the antipolar orthorhombic (Pbca) phase's energy over that of the polar phase in the film's named orientation, in meV per formula unit": {"r²SCAN+rVV10": -12.1, "r²SCAN": -9.6, "PBEsol": -11.8, "LDA": -13.6, "HSE06": -9.6, "methods_agree_on_the_sign": "yes"}, "the tetragonal (P4₂/nmc) phase's energy over that of the polar phase in the film's named orientation, in meV per formula unit": {"r²SCAN+rVV10": -30.2, "r²SCAN": -49.6, "PBEsol": -49.3, "LDA": -21.9, "HSE06": -68.5, "methods_agree_on_the_sign": "yes"}, "the best-oriented polar phase's energy over that of the polar phase in the film's named orientation, in meV per formula unit": {"r²SCAN+rVV10": -15.1, "r²SCAN": -14.9, "PBEsol": -14.0, "LDA": -13.8, "HSE06": -16.0, "methods_agree_on_the_sign": "yes"}, "the polar phase's gap, in eV": {"r²SCAN+rVV10": -0.2, "r²SCAN": -0.17, "PBEsol": -0.17, "LDA": -0.19, "HSE06": -0.19, "methods_agree_on_the_sign": "yes"}, "the polar phase's last filled and first empty levels, in eV": {"HSE06": [0.15, -0.05]}}, "phases": {"polar orthorhombic (Pca2₁)": {"search": "PET-MAD relaxed 17 starts, of which 17 kept this phase, and r²SCAN+rVV10 refined 1.", "r²SCAN+rVV10": {"a_b_c_A": [5.372, 5.166, 5.043], "angles_deg": [89.9, 90.2, 90.0], "volume_per_cation_site_A3": 34.98, "by_element": {"Zr": {"coordination": 6.5, "bond_A": 2.158, "bader_charge_e": 2.67}, "O": {"coordination": 3.3, "bond_A": 2.158, "bader_charge_e": -1.35}, "N": {"coordination": 3.8, "bond_A": 2.149, "bader_charge_e": -1.68}}, "mean_anion_shifts_from_fluorite_A": {"tetragonal_along_a": 0.366, "polar_along_c": 0.252, "antipolar_along_c": 0.25}, "mean_stress_in_the_plane_GPa": 8.1, "rms_shift_from_the_pure_phase_A": 0.09}, "r²SCAN": {"a_b_c_A": [5.387, 5.176, 5.059], "angles_deg": [89.9, 90.2, 90.0]}, "PBEsol": {"a_b_c_A": [5.357, 5.155, 5.027], "angles_deg": [89.9, 90.3, 90.0]}, "LDA": {"a_b_c_A": [5.312, 5.12, 4.984], "angles_deg": [89.9, 90.2, 90.0]}, "gap_eV": {"r²SCAN+rVV10": 3.48, "r²SCAN": 3.55, "PBEsol": 3.13, "LDA": 3.08, "HSE06": 4.45}, "lowest_sites_found": [{"what": "N", "bonded_sites": ["Zr", "Zr", "Zr", "Zr"], "nearest_vacancy_A": 4.3}, {"what": "N", "bonded_sites": ["Zr", "Zr", "Zr", "Zr"], "nearest_vacancy_A": 2.6}, {"what": "anion vacancy", "bonded_sites": ["Zr", "Zr", "Zr"]}]}, "monoclinic (P2₁/c)": {"search": "PET-MAD relaxed 20 starts, of which 20 kept this phase, and r²SCAN+rVV10 refined 2.", "r²SCAN+rVV10": {"a_b_c_A": [5.372, 5.166, 5.161], "angles_deg": [90.2, 99.6, 90.0], "volume_per_cation_site_A3": 35.3, "by_element": {"Zr": {"coordination": 6.6, "bond_A": 2.141, "bader_charge_e": 2.67}, "N": {"coordination": 3.8, "bond_A": 2.143, "bader_charge_e": -1.71}, "O": {"coordination": 3.4, "bond_A": 2.142, "bader_charge_e": -1.34}}, "mean_stress_in_the_plane_GPa": -0.1}, "r²SCAN": {"a_b_c_A": [5.387, 5.176, 5.174], "angles_deg": [90.2, 99.7, 90.0]}, "PBEsol": {"a_b_c_A": [5.357, 5.155, 5.153], "angles_deg": [90.2, 100.0, 90.0]}, "LDA": {"a_b_c_A": [5.312, 5.12, 5.116], "angles_deg": [90.2, 100.0, 90.0]}, "gap_eV": {"r²SCAN+rVV10": 3.78, "r²SCAN": 3.82, "PBEsol": 3.39, "LDA": 3.37, "HSE06": 4.77}, "last_filled_and_first_empty_levels'_shifts_from_the_polar_phase_eV": {"HSE06": [-0.18, 0.15]}, "lowest_sites_found": [{"what": "N", "bonded_sites": ["Zr", "Zr", "Zr", "Zr"], "nearest_vacancy_A": 4.1}, {"what": "N", "bonded_sites": ["Zr", "Zr", "Zr", "Zr"], "nearest_vacancy_A": 2.5}, {"what": "anion vacancy", "bonded_sites": ["Zr", "Zr", "Zr"]}]}, "antipolar orthorhombic (Pbca)": {"search": "PET-MAD relaxed 18 starts, of which 18 kept this phase, and r²SCAN+rVV10 refined 1.", "r²SCAN+rVV10": {"a_b_c_A": [5.372, 5.166, 4.965], "angles_deg": [89.9, 90.3, 90.0], "volume_per_cation_site_A3": 34.44, "by_element": {"Zr": {"coordination": 6.7, "bond_A": 2.161, "bader_charge_e": 2.67}, "O": {"coordination": 3.4, "bond_A": 2.16, "bader_charge_e": -1.35}, "N": {"coordination": 3.8, "bond_A": 2.143, "bader_charge_e": -1.68}}, "mean_stress_in_the_plane_GPa": 6.6}, "r²SCAN": {"a_b_c_A": [5.387, 5.176, 4.979], "angles_deg": [89.9, 90.3, 90.0]}, "PBEsol": {"a_b_c_A": [5.357, 5.155, 4.954], "angles_deg": [89.8, 90.3, 90.0]}, "LDA": {"a_b_c_A": [5.312, 5.12, 4.917], "angles_deg": [89.9, 90.3, 90.0]}, "gap_eV": {"r²SCAN+rVV10": 3.55, "r²SCAN": 3.61, "PBEsol": 3.17, "LDA": 3.13, "HSE06": 4.53}, "last_filled_and_first_empty_levels'_shifts_from_the_polar_phase_eV": {"HSE06": [-0.09, -0.01]}, "lowest_sites_found": [{"what": "N", "bonded_sites": ["Zr", "Zr", "Zr", "Zr"], "nearest_vacancy_A": 4.2}, {"what": "N", "bonded_sites": ["Zr", "Zr", "Zr", "Zr"], "nearest_vacancy_A": 2.5}, {"what": "anion vacancy", "bonded_sites": ["Zr", "Zr", "Zr"]}]}, "tetragonal (P4₂/nmc)": {"search": "PET-MAD relaxed 25 starts, of which 22 kept this phase, and r²SCAN+rVV10 refined 1.", "r²SCAN+rVV10": {"a_b_c_A": [5.372, 5.166, 5.146], "angles_deg": [90.0, 98.7, 90.0], "volume_per_cation_site_A3": 35.29, "by_element": {"Zr": {"coordination": 6.4, "bond_A": 2.135, "bader_charge_e": 2.67}, "O": {"coordination": 3.3, "bond_A": 2.137, "bader_charge_e": -1.34}, "N": {"coordination": 3.5, "bond_A": 2.124, "bader_charge_e": -1.71}}, "mean_stress_in_the_plane_GPa": 0.5, "rms_shift_from_the_pure_phase_A": 0.4, "share_of_Hf_and_Zr_with_eight_bonds_of_those_that_vacancies_allow": 0.0}, "r²SCAN": {"a_b_c_A": [5.387, 5.176, 5.165], "angles_deg": [90.0, 98.9, 90.0]}, "PBEsol": {"a_b_c_A": [5.357, 5.155, 5.144], "angles_deg": [90.0, 99.3, 90.0]}, "LDA": {"a_b_c_A": [5.312, 5.12, 5.099], "angles_deg": [90.0, 99.1, 90.0]}, "gap_eV": {"r²SCAN+rVV10": 3.72, "r²SCAN": 3.75, "PBEsol": 3.32, "LDA": 3.28, "HSE06": 4.62}, "last_filled_and_first_empty_levels'_shifts_from_the_polar_phase_eV": {"HSE06": [0.28, 0.46]}, "lowest_sites_found": [{"what": "N", "bonded_sites": ["Zr", "Zr", "Zr"], "nearest_vacancy_A": 2.7}, {"what": "anion vacancy", "bonded_sites": ["Zr", "Zr", "Zr"]}, {"what": "N", "bonded_sites": ["Zr", "Zr", "Zr"], "nearest_vacancy_A": 2.7}]}, "best-oriented polar": {"search": "PET-MAD relaxed 18 starts, of which 18 kept this phase, and r²SCAN+rVV10 refined 2.", "r²SCAN+rVV10": {"a_b_c_A": [5.372, 5.166, 5.006], "angles_deg": [89.9, 89.7, 90.0], "volume_per_cation_site_A3": 34.73, "by_element": {"Zr": {"coordination": 6.5, "bond_A": 2.154, "bader_charge_e": 2.67}, "O": {"coordination": 3.3, "bond_A": 2.154, "bader_charge_e": -1.35}, "N": {"coordination": 3.8, "bond_A": 2.148, "bader_charge_e": -1.69}}, "mean_stress_in_the_plane_GPa": 5.7}, "r²SCAN": {"a_b_c_A": [5.387, 5.176, 5.02], "angles_deg": [89.9, 89.7, 90.0]}, "PBEsol": {"a_b_c_A": [5.357, 5.155, 4.993], "angles_deg": [89.9, 89.6, 90.0]}, "LDA": {"a_b_c_A": [5.312, 5.12, 4.953], "angles_deg": [89.9, 89.7, 90.0]}, "gap_eV": {"r²SCAN+rVV10": 3.67, "r²SCAN": 3.71, "PBEsol": 3.31, "LDA": 3.29, "HSE06": 4.64}, "last_filled_and_first_empty_levels'_shifts_from_the_polar_phase_eV": {"HSE06": [-0.16, 0.03]}}, "non-polar orthorhombic (Pbcn)": {"not_found": "It wasn't found without stress, so it wasn't tried as a film."}}, "r²SCAN+rVV10_structure_of_the_polar_phase": {"cell_A": [[10.743, 0.0, 0.0], [0.0, 10.331, 0.0], [-0.043, 0.022, 10.086]], "fractional_positions": {"Zr": "0.0133 0.0060 0.0014; 0.0288 0.0304 0.5147; 0.9847 0.2452 0.2496; 0.9877 0.2446 0.7508; 0.0174 0.5038 0.9939; 0.0117 0.5161 0.4965; 0.9888 0.7290 0.2338; 0.9832 0.7418 0.7491; 0.2332 0.0062 0.2498; 0.2341 0.0085 0.7514; 0.2644 0.2410 0.0004; 0.2647 0.2428 0.4985; 0.2367 0.5056 0.2512; 0.2329 0.5077 0.7459; 0.2657 0.7426 0.9978; 0.2643 0.7441 0.4977; 0.5152 0.0077 0.9992; 0.5159 0.0090 0.4994; 0.4863 0.2419 0.2483; 0.4843 0.2425 0.7512; 0.5158 0.5052 0.0032; 0.5106 0.5035 0.5017; 0.4847 0.7427 0.2494; 0.4822 0.7417 0.7506; 0.7376 0.0069 0.2484; 0.7372 0.0076 0.7481; 0.7654 0.2421 0.0016; 0.7663 0.2426 0.5000; 0.7406 0.5125 0.2576; 0.7348 0.5030 0.7526; 0.7624 0.7420 0.9994; 0.7491 0.7340 0.5066", "O": "0.1394 0.1381 0.1252; 0.1183 0.1481 0.3714; 0.1101 0.1398 0.8798; 0.0692 0.4067 0.1745; 0.1818 0.4110 0.4279; 0.0638 0.4140 0.6801; 0.1823 0.4049 0.9239; 0.1390 0.6373 0.1204; 0.1159 0.6440 0.3695; 0.1347 0.6440 0.6205; 0.1112 0.6405 0.8719; 0.0663 0.9058 0.1781; 0.1670 0.9038 0.4243; 0.0698 0.9039 0.6748; 0.1798 0.9055 0.9280; 0.3894 0.1082 0.1243; 0.3629 0.1057 0.3751; 0.3927 0.1097 0.6248; 0.3609 0.1101 0.8752; 0.3182 0.3416 0.1774; 0.4340 0.3414 0.4243; 0.3199 0.3464 0.6752; 0.4325 0.3421 0.9289; 0.3898 0.6095 0.1247; 0.3611 0.6097 0.3748; 0.3850 0.6099 0.6240; 0.3598 0.6093 0.8740; 0.3176 0.8419 0.1765; 0.4305 0.8452 0.4245; 0.3188 0.8445 0.6738; 0.4304 0.8444 0.9248; 0.6388 0.1396 0.1239; 0.6146 0.1406 0.3743; 0.6403 0.1383 0.6238; 0.6115 0.1390 0.8738; 0.5690 0.4070 0.1790; 0.6844 0.4102 0.4319; 0.5673 0.4043 0.6777; 0.6818 0.4057 0.9284; 0.6415 0.6416 0.1300; 0.6056 0.6381 0.3790; 0.6320 0.6354 0.6307; 0.6095 0.6405 0.8790; 0.5704 0.9053 0.1737; 0.6898 0.9042 0.4214; 0.5726 0.9008 0.6706; 0.6813 0.9045 0.9217; 0.8890 0.1117 0.1263; 0.8677 0.1050 0.3779; 0.8864 0.1128 0.6287; 0.8606 0.1078 0.8771; 0.8172 0.3437 0.1803; 0.9314 0.3464 0.4259; 0.8165 0.3413 0.6782; 0.9309 0.3421 0.9290; 0.8890 0.6033 0.1184; 0.8823 0.6063 0.6293; 0.8591 0.6106 0.8746; 0.8246 0.8459 0.1740; 0.8262 0.8492 0.6600; 0.9300 0.8425 0.9230", "N": "0.1379 0.1454 0.6271; 0.8677 0.6382 0.3760"}}, "notes_on_the_results": {"doubts": ["The cell that is listed as tetragonal is so only on average. It has distorted with the cell's own period, and only 0% of the Hf and Zr that could have eight bonds keep them. An undistorted tetragonal phase would lie higher."]}, "run_times": ["one phase's search with PET-MAD, and its r²SCAN+rVV10 relaxations in our DFT code, 2 runs (95 atoms): 1,116 to 1,237 s each on 4 vCPUs (AMD EPYC).", "one phase's search with PET-MAD, and its r²SCAN+rVV10 relaxations in our DFT code, 8 runs (95 atoms): 667 to 4,152 s each on 8 vCPUs (AMD EPYC).", "tighter r²SCAN+rVV10 relaxations of the phases in our DFT code, 6 runs (95 atoms): 45 to 92 s each on 8 vCPUs (AMD EPYC 9755, Intel Xeon).", "one phase's r²SCAN+rVV10 relaxations in our DFT code as a clamped film, with starts and steps from PET-MAD, 5 runs (95 atoms): 124 to 390 s each on 8 vCPUs (AMD EPYC, Intel Xeon).", "r²SCAN+rVV10 single points in our DFT code, with a search for lower electronic states and Bader charges (95 atoms): 1,917 s on 8 vCPUs (AMD EPYC 9755).", "the phases, bands and saddle relaxed again in r²SCAN, in our DFT code, with steps from PET-MAD (95 atoms): 5,030 s on 8 vCPUs (AMD EPYC 9755).", "tighter r²SCAN relaxations of the phases in our DFT code (95 atoms): 242 s on 8 vCPUs (AMD EPYC 9755).", "r²SCAN single points in our DFT code, with a search for lower electronic states (95 atoms): 684 s on 8 vCPUs (AMD EPYC 9755).", "the phases, bands and saddle relaxed again in PBEsol, in our DFT code, with steps from PET-MAD (95 atoms): 2,372 s on 8 vCPUs (AMD EPYC 9755).", "tighter PBEsol relaxations of the phases in our DFT code (95 atoms): 213 s on 8 vCPUs (AMD EPYC 9755).", "PBEsol single points in our DFT code, with a search for lower electronic states (95 atoms): 211 s on 8 vCPUs (AMD EPYC 9755).", "the phases, bands and saddle relaxed again in LDA, in our DFT code, with steps from PET-MAD (95 atoms): 3,579 s on 8 vCPUs (AMD EPYC 9755).", "tighter LDA relaxations of the phases in our DFT code (95 atoms): 205 s on 8 vCPUs (AMD EPYC 9755).", "LDA single points in our DFT code, with a search for lower electronic states (95 atoms): 207 s on 8 vCPUs (AMD EPYC 9755).", "HSE06 single points in our DFT code, with a search for lower electronic states, 4 runs (95 atoms): 12 to 65 s each on one H100.", "r²SCAN+rVV10 single points in our DFT code, with a search for lower electronic states (95 atoms): 191 s on 8 vCPUs (AMD EPYC 9755)."]}